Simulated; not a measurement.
{"formula": "Nb6Cr5Fe", "space_group": "Immm", "property": "plasma frequency and Fermi velocity", "method": {"name": "r²SCAN", "program": "The DFT code and BoltzTraP2 26.3.1", "known_error": "In our tests on 28 metals, its plasma frequencies missed the measured ones by 13% in the median and were mostly too high, most of all in the magnets Fe and FeSn, at 1.7 and 2.6 times the measured."}, "notes": ["BoltzTraP2 interpolated the bands from 10774 irreducible k-points. The sums over the Fermi surface are at 300 K, without spin–orbit coupling. The plasma frequency is Drude's, unscreened. All electrons are taken to have one mean free path λ, which isn't calculated. Correlations that make electrons heavier are left out.", "These are the figures of the magnetic order that is given, and can change much with that order.", "The remaining notes are on the crystal's structure and ground state.", "r²SCAN puts the magnetic metals Cr, Fe and Co too low in energy beside many of their compounds, so one that has been made can seem unstable, most of all where that element is among its competing phases.", "r²SCAN can give a metal moments that are too large, or that the real one lacks, and can choose the wrong order."], "caution": "The crystal's structure or ground state is in some doubt; see the notes after the results.", "values": {"plasma_frequency_eV": 5.33, "rms_fermi_velocity_1e5_m_per_s": 4.78, "resistivity_times_mean_free_path_1e-16_ohm_m2": 9.32, "lowest_plasma_frequency_eV": 5.04, "highest_plasma_frequency_eV": 5.84, "resistivity_times_mean_free_path_along_best_axis_1e-16_ohm_m2": 7.7, "resistivity_times_mean_free_path_along_worst_axis_1e-16_ohm_m2": 10.8, "spin_polarisation_of_current_percent": -1}, "structure": {"cell": {"a": 4.381, "b": 6.188, "c": 13.069}, "sites": [["Nb", "4g", 0, 0.2508, 0], ["Nb", "8l", 0, 0.2496, 0.3337], ["Cr", "2b", 0, 0.5, 0.5], ["Cr", "4i", 0, 0, 0.166], ["Cr", "4j", 0.5, 0, 0.3332], ["Fe", "2c", 0.5, 0.5, 0]], "relaxed_in": "r²SCAN", "starting_structure": "a guess, made by putting other elements into a known structure and scaling its cell"}, "ground_state": {"method": "r²SCAN", "program": "dft", "energy_above_hull_meV_per_atom": 154, "magnetic_order": "ferrimagnetic", "kind_of_order_is_decided_in_this_method": false}, "notes_on_the_results": {"notes": ["The plasma frequency is 5.84 eV along b, 5.06 along c and 5.04 along a, with a root mean square of 5.33.", "The resistivity times λ is 7.70 × 10⁻¹⁶ Ω m² along b, 10.0 along c and 10.8 along a, with a harmonic mean of 9.32.", "The mean plasma frequency is 3.74 eV for the majority spin and 3.79 eV for the minority spin, which add in squares. In these sums the two spins have 0.15 and 0.55 states per eV and atom, with root-mean-square velocities of 7.34 and 3.83 × 10⁵ m/s. With one relaxation time, the current's spin polarisation is 1%, in favour of the minority spin.", "The remaining notes are on the crystal's structure and ground state.", "The magnetic order is undecided, since the lowest states are too close to rank with confidence."]}, "run_times": {"this_property": ["r²SCAN single point with band energies, 39 runs (12 atoms, 480 k-points, spin-polarised): from 40 s (bands at 443 k-points) to 89 s (bands at 539 k-points) on 16 vCPUs, summing to 39 min.", "BoltzTraP2, band interpolation and Boltzmann transport, 4 runs (12 atoms, 23 bands): from 10 s (77 irreducible k-points) to 23 s (1,331 irreducible k-points) on 4 vCPUs (AMD EPYC), summing to 61 s.", "BoltzTraP2, band interpolation and Boltzmann transport, 2 runs (12 atoms, 23 bands): 67 s (4,063 irreducible k-points) and 7.2 min (10,774 irreducible k-points) on 32 vCPUs (AMD EPYC).", "Together these used 15 vCPU-hours."]}}